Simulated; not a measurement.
{"formula": "Zr2PdPtCu2Al2", "space_group": "P-4m2", "property": "Bader charges", "method": {"name": "r²SCAN, with Bader's analysis of the density", "program": "our DFT code", "known_error": "In our tests on over 100 crystals, our DFT code's and VASP's mean charges of an element differed by 0.01 e in the median, and by about 0.3 e at most, in perchlorates, where our DFT code's match a calculation with all the electrons."}, "notes": ["Sites are numbered by element in the order of the structure's list, and are given only where an element's atoms differ by 0.05 e or more.", "A Bader charge is not an oxidation state: in a salt it's usually smaller, and in an alloy it also counts how the atoms share the space.", "Our own script averages the atoms' charges, and gives any maximum of the density on a bond between two like atoms of a non-metal or metalloid to those atoms.", "Electrons between the atoms, as in an electride, count as an atom's unless the density has a maximum there.", "The values leave out spin–orbit coupling."], "structure": {"cell": {"a": 4.475, "c": 6.337}, "sites": [["Zr", "2g", 0, 0.5, 0.2497], ["Pd", "1a", 0, 0, 0], ["Pt", "1c", 0.5, 0.5, 0.5], ["Cu", "1b", 0.5, 0.5, 0], ["Cu", "1d", 0, 0, 0.5], ["Al", "2g", 0, 0.5, 0.7507]], "relaxed_in": "r²SCAN", "starting_structure": "a calculated one from the Open Quantum Materials Database"}, "values": {"mean_charges_e": {"Zr": 1.64, "Pd": -1.84, "Pt": -2.46, "Cu": -0.7, "Al": 1.21}, "charges_of_unlike_sites_e": {"Cu1": -0.73, "Cu2": -0.66}, "mean_basin_volumes_Å3": {"Zr": 13.1, "Pd": 22.8, "Pt": 26.4, "Cu": 15.8, "Al": 10.0}}, "ground_state": {"method": "r²SCAN", "program": "our DFT code", "energy_above_hull_meV_per_atom": 51, "magnetic_order": "none"}, "run_times": {"this_property": ["Our DFT code, r²SCAN single point with Bader charges (8 atoms, 720 k-points): 45 s on 4 vCPUs (AMD EPYC)."]}}